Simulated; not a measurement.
{"formula": "Na3Cr3SiSe8", "space_group": "R-3m", "property": "magnetic ground state among collinear orders", "method": {"name": "r²SCAN", "program": "dft", "known_error": "On insulators without a U in our tests, it told rightly whether a magnet has a net moment or is an antiferromagnet in 124 of 135, missed measured ordered moments by 0.4 μB on average, and gave an order to 9 of 22 that really have none. Its competing phases and elements may have used any of our builds. Put on one zero, their energies agreed within 0.13 meV per atom in nine of ten, but about one magnetic run in fifty ended in another state."}, "notes": ["The moments are spins alone, and a site's is that within a sphere whose radius is about 0.4 of its atom's shortest bond.", "A label such as Se1 counts that element's sites, in the structure's order."], "caution": "Some of these results are doubtful; see the notes after them.", "structure": {"cell": {"a": 7.36, "c": 20.841}, "sites": [["Na", "9d", 0.5, 0, 0.5], ["Cr", "9e", 0.5, 0, 0], ["Si", "3a", 0, 0, 0], ["Se", "6c", 0, 0, 0.2659], ["Se", "18h", 0.1628, 0.8372, 0.0659]], "relaxed_in": "r²SCAN", "starting_structure": "a calculated one from the Alexandria database"}, "values": {"magnetic_order": "antiferromagnetic", "kind_of_order_is_decided_in_this_method": true, "net_moment_μB_per_formula_unit": 0.0, "site_moments_μB": {"Cr": [2.89, -2.89], "Se1": [0.09, -0.09, 0.03, -0.03], "Se2": [0.08, -0.08, 0.0]}, "list_of_orders": [{"order": "the ground state's order (spins opposed in 1/3 of the Cr–Cr pairs at 3.69 Å, 2/3 at 6.39 Å and 2/3 at 7.25 Å)", "energy_meV_per_magnetic_atom": -2.1}, {"order": "parallel spins", "energy_meV_per_magnetic_atom": 0}, {"order": "spins opposed in none of the Cr–Cr pairs at 3.69 Å, none at 6.39 Å and all at 7.25 Å", "energy_meV_per_magnetic_atom": 0.0}, {"order": "spins opposed in 2/3 of the Cr–Cr pairs at 3.69 Å, 1/3 at 6.39 Å and 1/3 at 7.25 Å", "energy_meV_per_magnetic_atom": 13.5}]}, "ground_state": {"method": "r²SCAN", "program": "dft", "energy_above_hull_meV_per_atom": 19}, "notes_on_the_results": {"notes": ["By their coarse meshes of k-points, the list's energies can be several meV off.", "Spins are opposed in 1/3 of the Cr–Cr pairs at 3.68 Å. The spins form (012) layers 2.7 Å apart, two up and two down.", "This is the lowest state found from eight collinear starts. The list's distances and energies, per Cr, are from rougher runs with fewer k-points, on the structure relaxed from parallel spins. With the two compared states relaxed and with the full k-points, this state lies 3.9 meV per Cr below parallel spins. The list leaves out further states, from +13.6 up.", "In its magnetic order, a distortion strains the crystal by up to 0.2% and shifts atoms by up to 0.02 Å, which is averaged out in the structure that is given.", "Without a U, the gap in r²SCAN of a compound with moments on an open d shell can be several times too narrow."]}}